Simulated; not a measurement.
{"formula": "Na2Se", "space_group": "Fm-3m", "property": "doping limits", "method": {"name": "r²SCAN+rVV10 supercells of the charged native defects, at one k-point, corrected for their size, and set against HSE06's band edges", "program": "VASP 6.6.1, with our DFT code for the band edges and the permittivity, and pydefect 0.10.1 for the correction", "known_error": "Where two crystals' limits differed by 0.75 eV or more, the one with the lower value had reached the higher measured carrier density in 26 of 26 p-type pairs, mostly against three oxides, and 36 of 47 n-type ones, and in wide gaps the limits can be too hopeful by 0.7 eV or more."}, "notes": ["A limit is the Fermi level at which the first of these native defects costs nothing, and says nothing of whether a dopant dissolves or is shallow.", "The remaining notes are on the crystal's structure and ground state.", "The gap in r²SCAN+rVV10 is typically 20 to 30% too narrow, by our tests."], "caution": "The crystal's structure or ground state is in some doubt; see the notes after the results.", "structure": {"cell": {"a": 6.751}, "sites": [["Na", "8c", 0.25, 0.25, 0.25], ["Se", "4a", 0, 0, 0]], "relaxed_in": "r²SCAN+rVV10", "starting_structure": "a measured one from the Crystallography Open Database"}, "values": {"host_band_gap_eV": 3.04, "p_type_limit_above_valence_band_eV": 0.44, "n_type_limit_below_conduction_band_eV": -0.91, "growth_for_these_limits": "the best for each doping"}, "ground_state": {"method": "r²SCAN+rVV10", "program": "our DFT code", "energy_above_hull_meV_per_atom": 0, "magnetic_order": "none"}, "notes_on_the_results": {"notes": ["The limits are from vacancies of Na and Se; interstitial Na and Se; the antisites Se on Na and Na on Se. Net charges are in brackets, with any spin. With its electrons paired, each is taken at its usual charges, or, if it has none, at growing charges of both signs, up to one that is too great for it, and beyond 4 only as far as its ions' full charges lead. Unpaired electrons are tried where one of those states has a level for them. A listed state needn't be the defect's stable one anywhere in the gap, and at a high charge may include carriers that the host traps beside it. The supercell has 48 atoms, and its images lie 11.7 Å apart. There, at one mean-value k-point, away from Γ, VASP relaxed 32 defect structures with PBEsol, and then, with r²SCAN+rVV10, each defect's best at each charge that it held. A relaxation stops, often at its first step in the second functional, once it is predicted to gain under 4 meV more in the first or 8 meV in the second, and that gain is counted. One that runs out of steps may have up to 50 meV left. The size correction (after Kumagai and Oba) uses a static permittivity of 6.3.", "Aligned by the mean electrostatic potential, HSE06's valence-band top lies 0.33 eV below r²SCAN+rVV10's, and its conduction-band bottom 0.06 eV above r²SCAN+rVV10's, whose gap is 2.65 eV with the supercell's settings. The chemical potentials are bounded by the crystal's competing phases, calculated in our DFT code with r²SCAN+rVV10 at 0 K. Any lower form of its own formula is ignored.", "p-type limit: 0.44 eV, counted from the valence-band top into the gap. With the Fermi level there, interstitial Na (+) costs nothing. This is in the growth that favours p-type doping most, with chemical potentials, counted from the elements at 0 K, of −1.78 eV for Na and −0.19 eV for Se, in equilibrium with solid Na₂Se₂ from the Materials Project.", "In that growth, with the Fermi level at the valence-band top, the formation energies, in the order in which the donors would pin it, are −0.44 eV for interstitial Na (+), 0.61 eV for Se on Na (2+, spin 1/2), 1.12 eV for Se on Na (3+), 0.76 eV for the Se vacancy (2+), 1.29 eV for Na on Se (3+), 0.48 eV for Se on Na (+), 2.07 eV for Na on Se (2+, spin 1/2), 2.01 eV for the Se vacancy (+, spin 1/2) and 4.49 eV for Na on Se (+). Where a defect costs more at a greater charge, by these energies it never takes that charge with the Fermi level in the gap. Interstitial Na (+) has 8 Na at 3.07 Å and 6 Se at 3.25 Å.", "n-type limit: −0.91 eV, counted from the conduction-band bottom into the gap, and so inside the band. Only with the Fermi level there would the Na vacancy (−) cost nothing. This is in the growth that favours n-type doping most, with chemical potentials, counted from the elements at 0 K, of 0.00 eV for Na and −3.76 eV for Se, in equilibrium with elemental Na.", "In that growth, with the Fermi level at the conduction-band bottom, the formation energies, in the order in which the acceptors would pin it, are 0.91 eV for the Na vacancy (−), 3.52 eV for interstitial Se (2−), 6.56 eV for Se on Na (3−), 5.87 eV for Se on Na (2−, spin 1/2), 2.95 eV for Na on Se (−, spin 1), 4.05 eV for interstitial Se (−, spin 1/2) and 5.27 eV for Se on Na (−). Where a defect costs more at a greater charge, by these energies it never takes that charge with the Fermi level in the gap. Around the Na vacancy (−), its 4 nearest Se (at first 2.92 Å away) move about 0.2 Å outwards, and its 6 nearest Na (at first 3.38 Å away) move about 0.25 Å inwards.", "HSE06 often falls short in a gap this wide. DD-RSH-CAM, a hybrid whose exact exchange follows the crystal's screening in r²SCAN, puts the band edges 4.3 eV apart, by our DFT code and without spin–orbit coupling. With its edges in place of HSE06's, the same defects would give a p-type limit of 1.24 eV and an n-type limit of −0.46 eV. In our tests on four oxides and nitrides, published n-type limits lay within about 0.2 eV of DD-RSH-CAM's, and three p-type ones between the two hybrids'.", "The Se vacancy (2−), the Se vacancy (−), Na on Se (3−) and Na on Se (2−) are left out, since each doesn't hold that charge here, and gives electrons to the conduction band or to distant atoms. Whether a defect holds a charge was tested only in PBEsol or r²SCAN, so a state that is left out might be held with the Fermi level between r²SCAN's band edge and HSE06's. The n-type limit lies beyond r²SCAN's own band edge, so such a state could pin the Fermi level sooner. A hole or an electron in a wide orbital that is made of a band's own states is taken to move with that band's edge from r²SCAN to HSE06. The formation energies above include that change, which is 0.06 eV for Na on Se (−, spin 1). Far inside a band, a charge state that wasn't calculated can form first. So may one that the defect doesn't hold at the band's edge. Such a limit can therefore be too hopeful, by up to about 1 eV.", "The remaining notes are on the crystal's structure and ground state.", "Learned potentials relaxed some other structures of this formula and put them higher, and DFT didn't calculate them, so one may still be lower."]}, "run_times": {"this_property": ["Our DFT code, r²SCAN single point, 2 runs (3 atoms): 4 s (5×5×5 k-mesh) and 5 s (8×8×8 k-mesh) on 4 vCPUs (AMD EPYC).", "Our DFT code, r²SCAN single point with band energies, 2 runs (3 atoms, 5×5×5 k-mesh): 5 s (bands at 9 k-points) and 6 s (bands at 47 k-points) on 4 vCPUs (AMD EPYC).", "Our DFT code, HSE06 single point with band energies (3 atoms, 5×5×5 k-mesh, bands at 1 k-point): 8 s on 16 vCPUs (AMD EPYC).", "Our DFT code, r²SCAN single point with band energies (3 atoms, 6×6×6 k-mesh, bands at 4 k-points): 6 s on 4 vCPUs (AMD EPYC).", "Our DFT code, r²SCAN DFPT Γ-point phonons, permittivity and Born charges with their ground state (3 atoms, 6×6×6 k-mesh, further k-points of its own for the field's response): 21 s on 4 vCPUs (AMD EPYC).", "pydefect, finite-size charge corrections, 49 runs: 1 to 3 s each on 4 vCPUs, summing to 1.7 min.", "Our DFT code, r²SCAN DFPT permittivity and Born charges with their ground state (3 atoms, 6×6×6 k-mesh, further k-points of its own for the field's response): 9 s on 4 vCPUs (AMD EPYC).", "Our DFT code, RPA@r²SCAN dielectric matrix at one q-point with its ground state (3 atoms, 2×2×2 k-mesh, 690 empty bands, 150 eV screening cutoff): 8 s on 4 vCPUs (Intel Xeon).", "Our DFT code, DD-RSH-CAM single point (3 atoms, 5×5×5 k-mesh): 13 s on 16 vCPUs (Intel Xeon).", "Our DFT code, DD-RSH-CAM's screened stand-in single point with band energies (3 atoms, 5×5×5 k-mesh, bands at 1 k-point): 9 s on 16 vCPUs (Intel Xeon).", "Its runs, timed or not, include those on the perfect crystal, and any on an element, but not those behind its hull of competing phases."]}}